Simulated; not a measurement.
{"formula": "Ce2GdRu2", "space_group": "C2/c", "property": "Mössbauer parameters", "of": {"nucleus": "155Gd"}, "method": {"name": "r²SCAN", "program": "dft", "known_error": "In our tests its isomer shifts missed 17 measured ones by 0.02 mm/s on average, of a range of 0.7."}, "notes": ["The parameters are for atoms at rest. Velocities are for the γ ray of 86.5 keV. The coupling is eQVzz, for the ground level's tabulated quadrupole moment Q of +1270 mb (Stone, IAEA, INDC(NDS)-0833, 2021).", "The isomer shift is against a source in SmPd₃, from the density at the nucleus by a straight line that is fitted to the measured shifts of 17 sites. Thirteen of those sites are in closely related silicides, and none is in an oxide. In our tests on three metals, Vzz was 0.4 to 1.6 times the measured one.", "Spin–orbit coupling is left out, which can move the gradients at and beside Ce and Gd. In our tests it moved some heavy elements' by next to nothing, and Bi's in Bi₂Se₃ by over half.", "The gradients are those of the magnetic state, whose order, uneven filling of the orbitals or slight distortion can give a site a gradient or an asymmetry that the structure's symmetry forbids.", "The remaining notes are on the crystal's structure and ground state.", "r²SCAN leaves the 4f electron of trivalent Ce at the Fermi level, which can make an insulator a metal. A partly filled 4f shell has several states in r²SCAN, and a calculation can end in one that is up to 0.1 eV per atom above the lowest.", "r²SCAN can choose the wrong magnetic order in a metal."], "structure": {"cell": {"a": 9.237, "b": 7.857, "c": 6.45, "beta": 99.99}, "sites": [["Ce", "8f", 0.1698, 0.0564, 0.4459], ["Gd", "4e", 0, 0.6315, 0.25], ["Ru", "8f", 0.1471, 0.2646, 0.1932]], "relaxed_in": "r²SCAN", "starting_structure": "a guess, made by putting other elements into another crystal's structure, and relaxing or resizing it with learned potentials"}, "values": {"sites": {"Gd": {"isomer_shift_mm_per_s": 0.16, "quadrupole_coupling_mm_per_s": 4.65, "Vzz_1e21_V_per_m2": 10.6, "asymmetry": 0.15, "Vzz_axis": "at 60° to its shortest bond (to Ru)"}}}, "ground_state": {"method": "r²SCAN", "program": "dft", "energy_above_hull_meV_per_atom": 19, "magnetic_order": "antiferromagnetic"}, "notes_on_the_results": {"notes": ["No hyperfine field is given, since in our tests at Eu and Gd its contact part was 3 to 8 times the whole measured field."]}, "run_times": {"this_property": ["r²SCAN single point with electric field gradients, 2 runs (20 atoms, spin-polarised): 3.8 min (192 k-points) and 6.8 min (400 k-points) on 16 vCPUs (Intel Xeon)."]}}